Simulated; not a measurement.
{"formula": "Y3GaAl2", "space_group": "P-3m1", "property": "Bader charges", "method": {"name": "r²SCAN, with Bader's analysis of the density", "program": "our DFT code", "known_error": "In our tests on over 100 crystals, our DFT code's and VASP's mean charges of an element differed by 0.01 e in the median, and by about 0.3 e at most, in perchlorates, where our DFT code's match a calculation with all the electrons."}, "notes": ["A Bader charge is not an oxidation state: in a salt it's usually smaller, and in an alloy it also counts how the atoms share the space.", "Our own script averages the atoms' charges, and gives any maximum of the density on a bond between two like atoms of a non-metal or metalloid to those atoms.", "Electrons between the atoms, as in an electride, count as an atom's unless the density has a maximum there."], "structure": {"cell": {"a": 5.073, "c": 6.222}, "sites": [["Y", "1a", 0, 0, 0], ["Y", "2d", "1/3", "2/3", 0.3422], ["Ga", "1b", 0, 0, 0.5], ["Al", "2d", "1/3", "2/3", 0.843]], "relaxed_in": "r²SCAN", "starting_structure": "a calculated one from the Alexandria database"}, "values": {"mean_charges_e": {"Y": 1.37, "Ga": -1.48, "Al": -1.31}, "mean_basin_volumes_Å3": {"Y": 17.6, "Ga": 28.5, "Al": 28.7}}, "ground_state": {"method": "r²SCAN", "program": "our DFT code", "energy_above_hull_meV_per_atom": 76, "magnetic_order": "none"}, "run_times": {"this_property": ["Our DFT code, r²SCAN single point with Bader charges (6 atoms, 800 k-points): 10 s on 4 vCPUs (AMD EPYC)."]}}